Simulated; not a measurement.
{"formula": "Y2Pt4Al5", "space_group": "Fmmm", "property": "relaxed structure and formation energy", "method": {"name": "r²SCAN", "program": "our DFT code", "known_error": "On alloys and other crystals with few anions or none in our tests, it missed measured formation enthalpies by 0.05 eV per atom and volumes by 1.5% on average. Its competing phases and elements may have used any of our builds. Put on one zero, their energies agreed within 0.13 meV per atom in nine of ten, but about one magnetic run in fifty ended in another state."}, "notes": ["A learned potential took the relaxation's first steps, and DFT finished it. No distortion of lower symmetry was looked for, except any that an order of spins or orbitals brings, so the crystal may be unstable against one.", "The values with spin–orbit coupling rest on a further run, with no atom moved. All the others leave it out. In our tests on six compounds, our DFT code and VASP differed by 0.01 eV per atom on average in the coupling's effect on the formation energy.", "The hull is built from a list of measured and predicted phases of these elements, in the same method. Most of those were relaxed by a learned potential and then loosely by DFT, which in a few left the potential's cell as it was.", "In our tests the cohesive energies of 22 transition metals missed by 0.4 eV per atom on average, and a compound carries its elements' errors in proportion.", "The states at the Fermi level are averaged over about 0.1 eV.", "A label such as Al1 counts that element's sites, in the structure's order.", "The formation energy is relative to hcp Y (ferromagnetic in r²SCAN, unlike the real metal; the moments lower that metal by about 40 meV per Y atom), fcc Pt and fcc Al.", "Our list of phases has no other structure of this formula, so none was compared."], "values": {"formation_energy_eV_per_atom": -1.099, "energy_above_hull_meV_per_atom": 82, "cohesive_energy_eV_per_atom": 5.55, "band_gap_eV": 0.0, "states_at_fermi_level_per_eV_per_atom": 0.31, "unenhanced_sommerfeld_coefficient_mJ_per_K2_per_mol_of_atoms": 0.72, "density_g_per_cm3": 9.07, "volume_Å3_per_atom": 18.19, "magnetic_order": "none", "formation_energy_with_spin_orbit_eV_per_atom": -1.081, "band_gap_with_spin_orbit_eV": 0.0, "states_at_fermi_level_with_spin_orbit_per_eV_per_atom": 0.33, "dimensions_of_bonding": 3, "is_polar": false, "nearest_neighbours_Å": {"Pt–Al": 2.5, "Y–Pt": 3.07}, "neighbours": {"Y": "6 Pt (4 at 3.07 and 2 at 3.16 Å) and 10 Al (4 at 3.32, 4 at 3.37 and 2 at 3.38 Å)", "Pt": "5 Al (2 at 2.50, 1 at 2.56 and 2 at 2.63 Å), 1 Pt at 2.94 Å and 3 Y (2 at 3.07 and 1 at 3.16 Å)", "Al1": "4 Pt at 2.56 Å, 4 Al at 2.68 Å and 4 Y at 3.38 Å [icosahedron]", "Al2": "4 Pt at 2.63 Å, 4 Al (2 at 2.68 and 2 at 2.69 Å) and 4 Y at 3.37 Å [icosahedron]", "Al3": "4 Pt at 2.50 Å, 2 Al at 2.69 Å and 4 Y at 3.32 Å"}, "lowest_mixture_of_other_formulas": [{"formula": "Y3Pt5Al6", "space_group": "Immm", "share_of_atoms": 0.849, "formation_energy_eV_per_atom": -1.199, "structure_is_from": "our own calculations"}, {"formula": "Pt2Al3", "space_group": "P-3m1", "share_of_atoms": 0.151, "formation_energy_eV_per_atom": -1.083, "structure_is_from": "the Materials Project"}], "energy_above_that_mixture_meV_per_atom": 82}, "structure": {"cell": {"a": 5.384, "b": 9.249, "c": 16.067}, "sites": [["Y", "8i", 0, 0, 0.3724], ["Pt", "16m", 0, 0.1588, 0.1302], ["Al", "4a", 0, 0, 0], ["Al", "8e", 0.25, 0.25, 0], ["Al", "8f", 0.25, 0.25, 0.25]], "relaxed_in": "r²SCAN", "before_relaxation": {"source": "a calculated one from the Alexandria database", "space_group": "Fmmm", "cell": {"a": 5.413, "b": 9.3, "c": 16.169}, "sites": [["Y", "8i", 0, 0, 0.3726], ["Pt", "16m", 0, 0.1591, 0.13], ["Al", "4a", 0, 0, 0], ["Al", "8e", 0.25, 0.25, 0], ["Al", "8f", 0.25, 0.25, 0.25]]}}, "notes_on_the_results": {"notes": ["No lower state came from starting with parallel spins."]}, "run_times": {"relaxation_and_ground_state": ["The learned potential PET-MAD, first guess at the structure, which DFT may not use (11 atoms): 10 s on 4 vCPUs (AMD EPYC).", "Our DFT code, r²SCAN single point, 5 runs (11 atoms): from 11 s (189 k-points, light settings) to 53 s (448 k-points) on 4 vCPUs (Intel Xeon), summing to 3.0 min.", "Our DFT code, r²SCAN relaxation, 2 runs (11 atoms): 15 s (448 k-points, 4 steps) and 24 s (192 k-points, 6 steps) on 16 vCPUs (Intel Xeon).", "Our DFT code, r²SCAN single point with band energies (11 atoms, 240 k-points, bands at 200 k-points): 16 s on 16 vCPUs (Intel Xeon).", "Our DFT code, r²SCAN single point with density of states (11 atoms, 96 k-points, 768-point k-mesh for the density of states): 9 s on 16 vCPUs (Intel Xeon).", "Our DFT code, r²SCAN+SOC single point with density of states (11 atoms, 96 k-points, 768-point k-mesh for the density of states): 34 s on 16 vCPUs (Intel Xeon).", "Together these used 39 vCPU-minutes."]}}